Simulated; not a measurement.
{"formula": "PdP2O6", "space_group": "C2/c", "property": "Bader charges", "method": {"name": "r²SCAN, with Bader's analysis of the density", "program": "our DFT code", "known_error": "In our tests on over 100 crystals, our DFT code's and VASP's mean charges of an element differed by 0.01 e in the median, and by about 0.3 e at most, in perchlorates, where our DFT code's match a calculation with all the electrons."}, "notes": ["Sites are numbered by element in the order of the structure's list, and are given only where an element's atoms differ by 0.05 e or more.", "A Bader charge is not an oxidation state: in a salt it's usually smaller, and in an alloy it also counts how the atoms share the space.", "Our own script averages the atoms' charges, and gives any maximum of the density on a bond between two like atoms of a non-metal or metalloid to those atoms.", "The remaining notes are on the crystal's structure and ground state.", "In our tests on compounds of Rh, Ir, Pd, Pt or Au with oxygen or a halogen, the gap in r²SCAN was typically 30 to 50% narrower than HSE06's, which may itself be too wide."], "values": {"mean_charges_e": {"Pd": 1.09, "P": 3.88, "O": -1.47}, "charges_of_unlike_sites_e": {"O1": -1.41, "O2": -1.42, "O3": -1.6}, "mean_basin_volumes_Å3": {"Pd": 20.9, "P": 2.9, "O": 15.8}}, "structure": {"cell": {"a": 8.902, "b": 12.071, "c": 4.596, "beta": 96.81}, "sites": [["Pd", "4e", 0, 0.2265, 0.25], ["P", "8f", 0.2315, 0.4235, 0.4433], ["O", "8f", 0.1053, 0.107, 0.4964], ["O", "8f", 0.1127, 0.3419, 0.5023], ["O", "8f", 0.1995, 0.4648, 0.1139]], "relaxed_in": "r²SCAN", "starting_structure": "a calculated one from the Alexandria database"}, "ground_state": {"method": "r²SCAN", "program": "our DFT code", "energy_above_hull_meV_per_atom": 29, "magnetic_order": "none"}, "notes_on_the_results": {"notes": ["The remaining notes are on the crystal's structure and ground state.", "The crystal lies 29 meV per atom above another structure of this formula, a measured one (COD 1530535) in space group Pmna."]}, "run_times": {"this_property": ["Our DFT code, r²SCAN single point with Bader charges (18 atoms, 144 k-points): 13 s on 16 vCPUs (AMD EPYC)."]}}